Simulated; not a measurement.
{"formula": "Mn5B3", "space_group": "I4/mcm", "property": "plasma frequency and Fermi velocity", "method": {"name": "r²SCAN", "program": "The DFT code and BoltzTraP2 26.3.1", "known_error": "In our tests on 28 metals, its plasma frequencies missed the measured ones by 13% in the median and were mostly too high, most of all in the magnets Fe and FeSn, at 1.7 and 2.6 times the measured."}, "notes": ["BoltzTraP2 interpolated the bands from 330 irreducible k-points. The sums over the Fermi surface are at 300 K, without spin–orbit coupling. The plasma frequency is Drude's, unscreened. All electrons are taken to have one mean free path λ, which isn't calculated. Correlations that make electrons heavier are left out.", "These are the figures of the magnetic order that is given, and can change much with that order.", "The remaining notes are on the crystal's structure and ground state.", "r²SCAN can give a metal moments that are too large, or that the real one lacks, and can choose the wrong order."], "structure": {"cell": {"a": 5.372, "c": 10.103}, "sites": [["Mn", "4c", 0, 0, 0], ["Mn", "16l", 0.1716, 0.6716, 0.1445], ["B", "4a", 0, 0, 0.25], ["B", "8h", 0.3813, 0.8813, 0]], "relaxed_in": "r²SCAN", "starting_structure": "a calculated one, made by putting other elements into a structure from the Materials Project or the Crystallography Open Database and relaxing it with the learned potential PET-OMat"}, "values": {"plasma_frequency_eV": 2.86, "rms_fermi_velocity_1e5_m_per_s": 2.65, "resistivity_times_mean_free_path_1e-16_ohm_m2": 17.7, "lowest_plasma_frequency_eV": 2.56, "highest_plasma_frequency_eV": 3.38, "resistivity_times_mean_free_path_along_best_axis_1e-16_ohm_m2": 13.3, "resistivity_times_mean_free_path_along_worst_axis_1e-16_ohm_m2": 21.1, "spin_polarisation_of_current_percent": -3}, "ground_state": {"method": "r²SCAN", "program": "dft", "energy_above_hull_meV_per_atom": 42, "magnetic_order": "ferromagnetic"}, "notes_on_the_results": {"notes": ["The plasma frequency is 2.56 eV in the ab plane and 3.38 along c, with a root mean square of 2.86.", "The resistivity times λ is 21.1 × 10⁻¹⁶ Ω m² in the ab plane and 13.3 along c, with a harmonic mean of 17.7.", "The mean plasma frequency is 1.99 eV for the majority spin and 2.06 eV for the minority spin, which add in squares. In these sums the two spins have 0.28 and 0.13 states per eV and atom, with root-mean-square velocities of 2.21 and 3.43 × 10⁵ m/s. With one relaxation time, the current's spin polarisation is 3%, in favour of the minority spin."]}, "run_times": {"this_property": ["r²SCAN single point with band energies, 5 runs (16 atoms, 600 k-points, spin-polarised): from 18 s (bands at 66 k-points) to 48 s (bands at 330 k-points) on 16 vCPUs, summing to 2.6 min.", "BoltzTraP2, band interpolation and Boltzmann transport, 3 runs (16 atoms, 15 bands): from 5 s (330 irreducible k-points) to 7 s (153 irreducible k-points) on 4 vCPUs (AMD EPYC), summing to 18 s.", "Together these used 43 vCPU-minutes."]}}